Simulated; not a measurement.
{"formula": "Au2CuGa", "space_group": "P4/mmm", "property": "orbital make-up of the electronic states", "method": {"name": "r²SCAN, with Löwdin's projections of the states", "program": "our DFT code", "known_error": "In our tests on 61 crystals, our DFT code and VASP agreed within 0.05 eV on a centre and 1 point on a share nine times in ten, but another choice of orbitals often changes a share by 10 to 60% of itself, and typically moves a centre by 0.1 eV, or by 0.3 for an early metal's d and 0.7 for a metal's p."}, "notes": ["Our DFT code projects the states on free atoms' orbitals, made orthogonal by Löwdin's method, and our own script averages over energy, so counts and shares are approximate.", "A shell's centre is the mean energy of the middle 80% of its filled states, over all its element's atoms, and its marks are the means around their 10% and 90% points. Its count includes its share of the bonds, so a formally empty shell has one too.", "Energies are from the Fermi level, and states are counted down to −12 eV, or −17 for Ga 4s and Ga 4p. A shell may have gaps between its marks, so its centre is a mean and needn't be a level. Weight in a distant band can pull a mark far out, and the centre too.", "Densities of states are of both spins, and are converged to about 5%, except beside narrow peaks and in dips. Those at the Fermi level are averaged over about 0.1 eV, so beside a steep edge they take in its tail.", "The rest of the states lies in shells that aren't named, such as most elements' outer s, or in no orbital, as between the atoms. Most metals' empty p shells aren't projected on, so their neighbours' counts and shares take in part of that weight.", "These states are calculated without spin–orbit coupling, which would split Au 5d."], "values": {"filled_shells": {"Au 5d": {"electrons_per_atom": 9.7, "centre_eV": -5.22, "lower_mark_eV": -6.8, "upper_mark_eV": -3.1}, "Cu 3d": {"electrons_per_atom": 9.8, "centre_eV": -2.7, "lower_mark_eV": -4.5, "upper_mark_eV": -2.1}, "Ga 4s": {"electrons_per_atom": 1.4, "centre_eV": -7.06, "lower_mark_eV": -10.2, "upper_mark_eV": -1.4}, "Ga 4p": {"electrons_per_atom": 2.5, "centre_eV": -4.52, "lower_mark_eV": -8.1, "upper_mark_eV": -0.6}}, "states_at_the_fermi_level_per_eV_per_atom": 0.27, "mean_states_per_eV_per_atom_in_ranges_from_the_fermi_level": {"−1.5 to 0 eV": 0.31, "−0.3 to 0 eV": 0.28, "0 to 0.3 eV": 0.26, "0 to 1.5 eV": 0.26}, "shares_at_the_fermi_level_percent": {"Ga 4p": 35, "Au 5d": 16, "Cu 3d": 10, "Ga 4s": 9, "the rest": 30}, "states_at_the_fermi_level_per_eV_per_atom_of_its_element": {"Au 5d": 0.084, "Cu 3d": 0.11, "Ga 4s": 0.098, "Ga 4p": 0.38}}, "structure": {"cell": {"a": 4.251, "c": 3.421}, "sites": [["Au", "2e", 0, 0.5, 0.5], ["Cu", "1a", 0, 0, 0], ["Ga", "1c", 0.5, 0.5, 0]], "relaxed_in": "r²SCAN", "starting_structure": "a calculated one from the Alexandria database"}, "ground_state": {"method": "r²SCAN", "program": "our DFT code", "energy_above_hull_meV_per_atom": 57, "magnetic_order": "none"}, "notes_on_the_results": {"notes": ["Within 1.5 eV of the Fermi level the density of states, per eV and atom and averaged over about 0.1 eV, is highest (0.35) at −0.60 eV. Within 1.5 eV of the Fermi level it is lowest (0.24) at +0.55 eV."]}, "run_times": {"this_property": ["Our DFT code, r²SCAN single point with density of states (4 atoms, 640 k-points, 4,864-point k-mesh for the density of states): 16 s on 4 vCPUs (AMD EPYC)."]}}